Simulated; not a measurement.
{"material": "Ba2Cd3Bi4", "space_group": "Cmce (64)", "method": "Plane-wave PAW DFT in our DFT code, on a perfect, fully ordered crystal, which may really be disordered, or stable only at another pressure or temperature. The main method, r²SCAN, relaxed it at 0 K within its space group, and searched its primitive cell for a lower electronic or magnetic state. Its Fermi surface is in r²SCAN, PBEsol, LAK (the meta-GGA of Lebeda, Aschebrock and Kümmel), HSE06 and r²SCAN with spin–orbit coupling, all from that structure and any moments, with no further search. Spin–orbit coupling is left out unless it's named. The interpolated bands were cut into sheets at a row of energies, for a thermal mean at 295 K, and Chambers's formula was summed over the electrons' semiclassical orbits on them, without magnetic breakdown. Except in any section on phonons, the scattering isn't calculated. Every state is assumed to have either the same mean free path λ or the same relaxation time, whose size then cancels from the weak-field Hall coefficient. In r²SCAN, PBEsol, LAK and HSE06 the sheets are the program's coarser ones, since the run with the usual ones failed. The Hall tensors for assumed scattering in r²SCAN, PBEsol, LAK and HSE06, at 295 K, and any bands' parts of them, come instead from further runs, in which our own code summed the weak-field limit of Chambers's formula over the sheets' triangles, with no orbits. Those sheets were cut at the usual accuracy.", "definitions": "The Hall tensor R is that of E = (R B) × J, and is negative for electrons. Its mean is a third of its trace. The Hall density is 1/|eR|, from that mean, and counts the carriers only for a single round pocket. ρλ is the resistivity times an equal path, and its mean is that of the mean conductivity. The Hall mobility is the size of the mean R over the mean resistivity, so in an anisotropic metal it mixes directions. It's left out where the anisotropy is extreme, or puts it above the mobility for every choice of axes. The ballistic conductance is per area of the named plane. x lies along a, y in the plane of a and b, and z at right angles to both.", "tests": "Our tests, as shares of a Hall tensor's largest component (or of 0.5e-10 m³/C, if that is more), for assumed scattering: in the main method, finer meshes and sheets moved about 4,000 metals' tensors at 0 K by a median 0.3%, about one in 100 by over 10%, and the worst by 56%. Our own sum over the triangles stands in for the orbits where the usual sheets failed, where ρλ differs over tenfold between directions, or where the tensors at 0 and 295 K lie very far apart. In PBEsol, VASP with BoltzTraP2 repeated 131 cells of up to 8 atoms within a median 2.5% for equal paths and 5% for equal times, though a tenth were over about 20% off, and the worst 73%. The finer settings moved the mean transverse magnetoresistance at 100 T nm by a median 0.3% of itself and up to 20%, where it's over 0.001%. HSE06's k-mesh is twice as coarse as the others', and neither it nor the phonons' meshes were tested.", "lab_check": "Our Hall coefficients missed their lab check, which was fixed beforehand for equal paths. In 15 nonmagnetic compounds at room temperature, two of them silicides and none an aluminide, the main method's differed from the measured ones by a median 59%, with one sign wrong, and 5 of 14 elements' signs were wrong too. For equal times the compounds' differed by 57%, with no sign wrong. With the phonons' own scattering they differed by 39%, with no sign wrong, in the 14 that gave a value. Most of the measurements are of films or were read off figures, and three doubtful ones were left out. Other studies of three of our worst misses, which we looked for only afterwards, differ from those used by up to tenfold and lie nearer to ours, so these figures may overstate our errors up to twofold.", "doubts": ["Dispersion may matter to its structure, and was left out, so any weakly bound layers or chains may lie too far apart.", "Some of these results are doubtful; see the notes after them."], "with_the_phonons'_scattering": "Its phonons weren't calculated, so its stability is unchecked too.", "Hall_coefficient_at_295_K_for_assumed_scattering_1e-10_m3_C": {"r²SCAN": {"equal_mean_free_paths": {"field along a": 30.3, "field along b": 7.9, "field along c": 7.3, "mean": 15.2}, "equal_relaxation_times": {"field along a": -20.2, "field along b": -0.879, "field along c": -5.26, "mean": -8.78}}, "PBEsol": {"equal_mean_free_paths": {"field along a": 27.1, "field along b": 7.5, "field along c": 6.91, "mean": 13.8}, "equal_relaxation_times": {"field along a": 3.02, "field along b": -0.105, "field along c": -3.69, "mean": -0.26}}, "LAK": {"equal_mean_free_paths": {"field along a": 32.4, "field along b": 7.56, "field along c": 7.01, "mean": 15.7}, "equal_relaxation_times": {"field along a": -22.4, "field along b": -0.962, "field along c": -5.32, "mean": -9.57}}, "HSE06": {"equal_mean_free_paths": {"field along a": 26.7, "field along b": 6.19, "field along c": 4.3, "mean": 12.4}, "equal_relaxation_times": {"field along a": -26.3, "field along b": -2.15, "field along c": -8.88, "mean": -12.4}}, "r²SCAN with spin–orbit coupling": {"equal_mean_free_paths": {"field along a": 24.8, "field along b": 10.5, "field along c": 1.2, "mean": 12.2}, "equal_relaxation_times": {"field along a": 21.9, "field along b": 3.4, "field along c": -5.52, "mean": 6.6}}}, "its_mean_for_equal_paths": {"sign": "All 5 methods with a value have it positive, though they share that assumption.", "range_across_methods_1e-10_m3_C": 3.5, "as_percent_of_their_mean_size": 25.0, "equal_times_give_the_opposite_sign_in": ["r²SCAN", "PBEsol", "LAK", "HSE06"]}, "from_that_mean": {"r²SCAN with spin–orbit coupling": {"sign": "as of holes", "Hall_density_1e22_per_cm3": 0.513, "Hall_density_per_atom": 0.166, "Hall_mobility_for_each_nm_of_path_cm2_V_s": 2.52}}, "by_band_in_r²SCAN_for_equal_paths": {"about": "The bands near the Fermi level, upwards in energy, but for those with next to no part. Two that a screw axis sticks together on a face of the zone count as one.", "bands": [{"percent_of_the_conductivity": 0.1, "part_of_the_mean_Hall_coefficient_1e-10_m3_C": 0.507}, {"percent_of_the_conductivity": 50.4, "part_of_the_mean_Hall_coefficient_1e-10_m3_C": 16.3}, {"percent_of_the_conductivity": 49.5, "part_of_the_mean_Hall_coefficient_1e-10_m3_C": -1.65}]}, "magnetoresistance": {"about": "The rise of the resistivity in a field, in % and to no finer than 0.001, for equal paths. It depends only on the field times the path. A mean is over fields and currents along x, y and z. These values have no lab check.", "transverse_mean": {"r²SCAN": {"100 T nm": 3.8, "1000 T nm": 94.0}, "PBEsol": {"100 T nm": 4.1, "1000 T nm": 96.0}, "LAK": {"100 T nm": 3.7, "1000 T nm": 93.0}, "HSE06": {"100 T nm": 3.9, "1000 T nm": 96.0}, "r²SCAN with spin–orbit coupling": {"100 T nm": 3.8, "1000 T nm": 99.0}}, "longitudinal_mean": {"r²SCAN": {"100 T nm": 2.2, "1000 T nm": 35.0}, "PBEsol": {"100 T nm": 2.4, "1000 T nm": 37.0}, "LAK": {"100 T nm": 2.1, "1000 T nm": 35.0}, "HSE06": {"100 T nm": 2.3, "1000 T nm": 38.0}, "r²SCAN with spin–orbit coupling": {"100 T nm": 1.5, "1000 T nm": 32.0}}, "in_r²SCAN_at_100_T_nm": {"field along x": {"current along x": 0.34, "current along y": 3.7, "current along z": 2.3}, "field along y": {"current along x": 1.9, "current along y": 4.1, "current along z": 7.1}, "field along z": {"current along x": 0.97, "current along y": 7.0, "current along z": 2.1}}}, "Fermi_surface": {"r²SCAN": {"rho_lambda_1e-16_ohm_m2": {"along a": 19.6, "along b": 129.0, "along c": 61.4, "mean": 39.9}, "mean_speed_1e5_m_s": 6.37, "ballistic_conductance_1e15_S_m2": {"(001)": 0.132, "(100)": 0.29, "(010)": 0.0849, "(110)": 0.272, "(101)": 0.253, "(011)": 0.125, "(111)": 0.243}}, "PBEsol": {"rho_lambda_1e-16_ohm_m2": {"along a": 19.8, "along b": 100.0, "along c": 51.4, "mean": 37.5}, "mean_speed_1e5_m_s": 5.88, "ballistic_conductance_1e15_S_m2": {"(001)": 0.154, "(100)": 0.294, "(010)": 0.103, "(110)": 0.277, "(101)": 0.261, "(011)": 0.147, "(111)": 0.251}}, "LAK": {"rho_lambda_1e-16_ohm_m2": {"along a": 19.5, "along b": 122.0, "along c": 60.4, "mean": 39.5}, "mean_speed_1e5_m_s": 6.5, "ballistic_conductance_1e15_S_m2": {"(001)": 0.133, "(100)": 0.29, "(010)": 0.0879, "(110)": 0.273, "(101)": 0.255, "(011)": 0.127, "(111)": 0.245}}, "HSE06": {"rho_lambda_1e-16_ohm_m2": {"along a": 19.9, "along b": 145.0, "along c": 65.3, "mean": 41.4}, "mean_speed_1e5_m_s": 7.05, "ballistic_conductance_1e15_S_m2": {"(001)": 0.125, "(100)": 0.283, "(010)": 0.0792, "(110)": 0.265, "(101)": 0.246, "(011)": 0.118, "(111)": 0.236}}, "r²SCAN with spin–orbit coupling": {"rho_lambda_1e-16_ohm_m2": {"along a": 20.6, "along b": 182.0, "along c": 121.0, "mean": 48.2}, "mean_speed_1e5_m_s": 5.47, "ballistic_conductance_1e15_S_m2": {"(001)": 0.0766, "(100)": 0.261, "(010)": 0.0599, "(110)": 0.245, "(101)": 0.221, "(011)": 0.0743, "(111)": 0.212}}}, "at_0_K": {"Hall_coefficient_1e-10_m3_C": {"r²SCAN": {"equal_mean_free_paths": {"field along a": 32.6, "field along b": 3.64, "field along c": 5.8, "mean": 14.0}, "equal_relaxation_times": {"field along a": -17.0, "field along b": -2.75, "field along c": -5.77, "mean": -8.5}}, "HSE06": {"equal_mean_free_paths": {"field along a": 23.4, "field along b": 2.89, "field along c": 3.54, "mean": 9.94}, "equal_relaxation_times": {"field along a": -13.8, "field along b": -3.57, "field along c": -9.67, "mean": -9.03}}, "r²SCAN with spin–orbit coupling": {"equal_mean_free_paths": {"field along a": 30.5, "field along b": 12.1, "field along c": 5.34, "mean": 16.0}, "equal_relaxation_times": {"field along a": 18.0, "field along b": 4.71, "field along c": -5.82, "mean": 5.62}}}, "largest_change_of_a_component_with_finer_meshes_and_sheets_in_r²SCAN": {"equal_mean_free_paths": {"1e-10_m3_C": 0.74, "percent_of_the_largest_component": 2.3}, "equal_relaxation_times": {"1e-10_m3_C": 1.4, "percent_of_the_largest_component": 8.5}}}, "copper_calculated_likewise": {"Hall_coefficient_at_295_K_1e-10_m3_C": {"with_the_phonons'_scattering": {"r²SCAN": -0.399, "PBEsol": -0.389, "RPBE": -0.477}, "equal_mean_free_paths": {"r²SCAN": -0.357, "PBEsol": -0.358, "LAK": -0.35, "HSE06": -0.375}, "equal_relaxation_times": {"r²SCAN": -0.452, "PBEsol": -0.453, "LAK": -0.444, "HSE06": -0.472}}, "transverse_magnetoresistance_at_100_T_nm_percent": {"r²SCAN": 0.027, "PBEsol": 0.027, "LAK": 0.027, "HSE06": 0.028}}, "structure_in_r²SCAN": {"conventional_cell": {"lengths_A": [7.0226, 17.609, 9.3909], "angles_deg": [90.0, 90.0, 90.0]}, "primitive_vectors_A": [[3.5113, -8.8045, 0.0], [3.5113, 8.8045, 0.0], [0.0, 0.0, 9.3909]], "fractional_sites": [["Ba", 0.8828, 0.1172, 0.4238], ["Ba", 0.6172, 0.3828, 0.9238], ["Ba", 0.3828, 0.6172, 0.0762], ["Ba", 0.1172, 0.8828, 0.5762], ["Cd", 0.0, 0.0, 0.0], ["Cd", 0.5, 0.5, 0.5], ["Cd", 0.969, 0.531, 0.25], ["Cd", 0.531, 0.969, 0.75], ["Cd", 0.031, 0.469, 0.75], ["Cd", 0.469, 0.031, 0.25], ["Bi", 0.8008, 0.6992, 0.25], ["Bi", 0.6992, 0.8008, 0.75], ["Bi", 0.1992, 0.3008, 0.75], ["Bi", 0.3008, 0.1992, 0.25], ["Bi", 0.8127, 0.1873, 0.0582], ["Bi", 0.6873, 0.3127, 0.5582], ["Bi", 0.3127, 0.6873, 0.4418], ["Bi", 0.1873, 0.8127, 0.9418]]}, "notes_on_the_results": {"doubts": ["The mean Hall coefficient's sign depends on the scattering: r²SCAN's for equal paths is the opposite of that for equal times, and so may be wrong.", "At 0 K, finer settings move r²SCAN's Hall tensor for equal times by over 5% of its largest component.", "In r²SCAN its ρλ differs 6.6-fold between directions, so a polycrystal's Hall coefficient can lie far from this mean."]}, "run_times": ["r²SCAN relaxation of the crystal, with a search for lower electronic states, in our DFT code (18 atoms): 2,608 s on 32 vCPUs (Intel Xeon).", "r²SCAN Fermi sheets at 295 K, with their orbits in a magnetic field, in our DFT code, in which at least one calculation stopped for want of memory: 128 s on 16 vCPUs (AMD EPYC).", "r²SCAN Fermi sheets at 295 K, with their orbits in a magnetic field, in our DFT code (18 atoms): 102 s on 16 vCPUs (AMD EPYC).", "r²SCAN Fermi sheets at 0 K, with their orbits in a magnetic field, in our DFT code, 2 runs (18 atoms): 96 to 118 s each on 16 vCPUs (AMD EPYC, Intel Xeon).", "PBEsol Fermi sheets at 295 K, with their orbits in a magnetic field, in our DFT code, in which at least one calculation stopped for want of memory: 104 s on 16 vCPUs (AMD EPYC).", "PBEsol Fermi sheets at 295 K, with their orbits in a magnetic field, in our DFT code (18 atoms): 130 s on 16 vCPUs (AMD EPYC).", "LAK Fermi sheets at 295 K, with their orbits in a magnetic field, in our DFT code, in which at least one calculation stopped for want of memory: 142 s on 16 vCPUs (AMD EPYC).", "LAK Fermi sheets at 295 K, with their orbits in a magnetic field, in our DFT code (18 atoms): 137 s on 16 vCPUs (Intel Xeon).", "HSE06 Fermi sheets at 295 K, with their orbits in a magnetic field, in our DFT code, in which at least one calculation stopped for want of memory: 439 s on 16 vCPUs (Intel Xeon).", "HSE06 Fermi sheets at 295 K, with their orbits in a magnetic field, in our DFT code (18 atoms): 141 s on 16 vCPUs (Intel Xeon).", "HSE06 Fermi sheets at 0 K, with their orbits in a magnetic field, in our DFT code (18 atoms): 488 s on 16 vCPUs (Intel Xeon).", "r²SCAN with spin–orbit coupling Fermi sheets at 295 K, with their orbits in a magnetic field, in our DFT code (18 atoms): 318 s on 16 vCPUs (AMD EPYC).", "r²SCAN with spin–orbit coupling Fermi sheets at 0 K, with their orbits in a magnetic field, in our DFT code (18 atoms): 257 s on 16 vCPUs (AMD EPYC).", "r²SCAN Fermi sheets at 295 K, for the sum over their triangles, in our DFT code (18 atoms): 697 s on 16 vCPUs (Intel Xeon).", "PBEsol Fermi sheets at 295 K, for the sum over their triangles, in our DFT code (18 atoms): 1,763 s on 16 vCPUs (Intel Xeon).", "LAK Fermi sheets at 295 K, for the sum over their triangles, in our DFT code (18 atoms): 779 s on 16 vCPUs (Intel Xeon).", "HSE06 Fermi sheets at 295 K, for the sum over their triangles, in our DFT code (18 atoms): 1,177 s on 16 vCPUs (AMD EPYC)."]}